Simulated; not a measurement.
{"formula": "FeTe", "space_group": "Cmme", "property": "magnetocrystalline anisotropy and orbital moments", "method": {"name": "r²SCAN with spin–orbit coupling, by second variation with a local stand-in for r²SCAN's exchange–correlation kernel in the spins' response", "program": "dft", "known_error": "On insulators with first-row d³ or high-spin d⁵ ions in our tests, it missed the measured anisotropy by up to 0.35 meV per magnetic atom."}, "notes": ["The finest k-mesh has 600 points, with 117 empty bands and a smearing of 0.05 eV.", "The remaining notes are on the crystal's structure and ground state.", "In square sheets of Fe in tetrahedra, r²SCAN gives moments that are too large, and often a gap. Real crystals with such sheets are mostly metals, with smaller moments or, as in FeSe and LiFeAs, no magnetic order.", "r²SCAN+rVV10 can choose the wrong magnetic order, or give one to a crystal that really has none."], "caution": "Some of these results are doubtful; see the notes after them.", "values": {"anisotropy_constant_MJ_per_m3": null}, "structure": {"cell": {"a": 5.499, "b": 5.883, "c": 6.217}, "sites": [["Fe", "4a", 0.25, 0, 0], ["Te", "4g", 0, 0.25, 0.2675]], "relaxed_in": "r²SCAN+rVV10", "starting_structure": "a calculated one from the Open Quantum Materials Database"}, "ground_state": {"method": "r²SCAN+rVV10", "program": "dft", "energy_above_hull_meV_per_atom": 0, "magnetic_order": "antiferromagnetic"}, "notes_on_the_results": {"notes": ["None of the figures below is given as a value, since r²SCAN gives its sheets of Fe a gap and moments that are probably false, and with those it orders FeTe at ten times its measured temperature.", "Spin–orbit coupling is added to the collinear state by second variation. In r²SCAN the spin moments within atomic spheres are Fe ±3.06 μB. Without spin–orbit coupling, and on a rough k-mesh, the gap is about 0.6 eV.", "The easiest direction comes out as a. Spins along b cost 0.097 meV per magnetic atom more, and along c, the hardest, 0.609. The barrier between the first two is K = 0.310 MJ/m³, to within about 0.021 from the k-points and their smearing. In our tests on insulators semilocal functionals have missed by as much as this K, so which direction is easiest is in some doubt.", "In meV per magnetic atom, the energy along b less that along a is made of −0.052 from spin–orbit coupling in second variation and +0.149 from the dipolar fields of every atom's moment, an anion's too (without a sample's shape). Half the change in each element's spin–orbit energy is Fe −0.005, Te −0.058. That splits what two elements cause together equally between them, and would add up to the first part if second order were exact.", "Orbital moments within atomic spheres, in second variation, with the spins along a and then along b, and positive where parallel to the atom's spin: Fe 0.098 and 0.090 μB.", "In the calculated order, spins are parallel out to 2.75 Å, and opposed in all of the Fe–Fe pairs at 2.94 Å and in all at 4.03 Å. The real crystal's pattern can be another.", "The remaining notes are on the crystal's structure and ground state.", "The crystal's relaxation began in space group Pmmn with 4 atoms in the primitive cell, and didn't keep that symmetry.", "Only estimates put some other structures of this formula higher, so one may still be lower. They rest partly on a stored DFT result in the DFT code's r²SCAN, shifted by a fit to the scale of the DFT code's r²SCAN+rVV10, and partly on a structure that a learned potential relaxed, and DFT didn't."]}, "run_times": {"this_property": ["r²SCAN single point with force-theorem magnetic anisotropy (8 atoms, 75 k-points, spin-polarised): 95 s on 4 vCPUs (Intel Xeon).", "r²SCAN single point with force-theorem magnetic anisotropy (8 atoms, 75 k-points, 600-point k-mesh for the non-self-consistent bands, spin-polarised): 33 s on 16 vCPUs (AMD EPYC).", "pymatgen, Ewald sums of magnetic dipoles: 1 s on 4 vCPUs (Intel Xeon).", "Together these used 15 vCPU-minutes."]}}